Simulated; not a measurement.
{"formula": "MgHgSn2P4", "space_group": "I-4", "property": "piezoelectric response", "method": {"name": "r²SCAN+rVV10, from the Berry phases and stresses of strained cells, the Born charges and the vibrations at Γ, at 0 K, with the response to a field in r²SCAN", "program": "dft", "known_error": "In our tests of r²SCAN on three crystals like wurtzite, d₃₃ was 2 to 20% from the measured one, and a soft crystal's coefficients, or those whose electrons' and atoms' parts largely cancel, can be much further off."}, "notes": ["The coefficients are the independent ones of one domain, in Voigt's notation, with x along a and y in the plane of a and b. e is for a held strain, and d for a free crystal.", "The values leave out spin–orbit coupling.", "The remaining notes are on the crystal's structure and ground state.", "Without spin–orbit coupling, a narrow gap in r²SCAN+rVV10 of a compound of Sb, Te, Hg or Tl can be too wide as well as too narrow."], "caution": "Some of these results are doubtful; see the notes after them.", "values": {"largest_longitudinal_e_C_per_m2": 0.15, "largest_longitudinal_d_pC_per_N": 1.8, "largest_shear_d_pC_per_N": 3.5, "size_of_hydrostatic_d_pC_per_N": 0.0, "largest_longitudinal_g_mV_m_per_N": 14.6, "largest_thickness_coupling_k2_percent": 0.1, "largest_shear_thickness_coupling_k2_percent": 0.4, "largest_clamped_film_e31f_C_per_m2": 0.15, "largest_harvesting_figure_GPa": 0.2, "e_C_per_m2": {"e14": 0.14, "e15": 0.02, "e31": 0.02, "e36": 0.08}, "d_pC_per_N": {"d14": 3.5, "d15": 0.5, "d31": 0.5, "d36": 2.1}, "elastic_constants_GPa": {"C11": 92.2, "C12": 53.9, "C13": 54.3, "C33": 90.6, "C44": 41.2, "C66": 41.0, "C16": -1.0}}, "structure": {"cell": {"a": 5.889, "c": 11.505}, "sites": [["Mg", "2a", 0, 0, 0], ["Hg", "2c", 0, 0.5, 0.25], ["Sn", "2b", 0, 0, 0.5], ["Sn", "2d", 0, 0.5, 0.75], ["P", "8g", 0.2457, 0.2527, 0.6237]], "relaxed_in": "r²SCAN+rVV10", "starting_structure": "a calculated one from the Open Quantum Materials Database"}, "ground_state": {"method": "r²SCAN+rVV10", "program": "dft", "energy_above_hull_meV_per_atom": 43, "magnetic_order": "none"}, "notes_on_the_results": {"notes": ["The longitudinal e is largest in size along (x, y, z) = (0.62, 0.53, 0.58), at +0.15 C/m². Of that, −0.78 comes from the electrons with the atoms held, and +0.93 from the atoms' shifts.", "A plate's most nearly longitudinal thickness vibration has a coupling k² of up to 0.1%, with the plate's normal along (x, y, z) = (0.64, 0.52, 0.57). Along it, the static permittivity with the cell held is 13.8, and the stiffness against stretching is 121 GPa. A shear thickness vibration's k² is up to 0.4%, with the normal along (x, y, z) = (0.76, 0.65, 0.00). Its motion is along (x, y, z) = (0.00, 0.00, 1.00), with an e of 0.15 C/m² in size and a stiffness at zero field of 41.2 GPa. The static permittivity along that normal is 13.9.", "In a film that its substrate holds in the plane, the transverse coefficient e₃₁,f, which is the charge on its faces for a stretch in the plane, is up to 0.15 C/m² in size, with the film's normal along (x, y, z) = (0.04, 1.00, 0.08). With that normal, e₃₁,f is +0.15 C/m² for a stretch along (x, y, z) = (0.71, −0.09, 0.70), against −0.14 for one across that. Of the +0.15, −0.66 comes from the electrons with the atoms held, and +0.81 from the atoms' shifts. The harvesting figure e₃₁,f²/ε is up to 0.2 GPa, with the normal along (x, y, z) = (0.04, 1.00, 0.08), where the film's relative permittivity is 13.9.", "In size, the largest longitudinal d is 1.8 pC/N, along (x, y, z) = (0.64, 0.51, 0.58). The largest voltage coefficient g of a plate with electrodes on its faces, which is d over the free crystal's permittivity, both along its normal, is 14.6 mV m/N, along (x, y, z) = (0.64, 0.51, 0.58). The largest shear coefficient of any cut is 3.5 pC/N in size, with the field along (x, y, z) = (0.07, 1.00, 0.00), and the shear in the plane normal to the field. The crystal isn't polar, so an equal pressure on all sides gives no polarisation.", "The electrons' and the atoms' parts largely cancel, so e and the figures that follow from it are rough."]}, "run_times": {"this_property": ["r²SCAN+rVV10 finite-difference Γ-point phonons with their ground state (8 atoms, 128 k-points): 4.2 min on 16 vCPUs (Intel Xeon).", "r²SCAN DFPT permittivity and Born charges with their ground state (8 atoms, 128 k-points, 9×9×9 k-mesh for the density and further k-points of its own for the field's response): 1.8 min on 16 vCPUs (Intel Xeon).", "r²SCAN+rVV10 single point with Berry-phase polarisation, 3 runs (8 atoms, 8×8×8 k-mesh): 24 to 47 s each on 16 vCPUs (AMD EPYC), summing to 97 s.", "r²SCAN+rVV10 single point with Berry-phase polarisation, 2 runs (8 atoms, 8×8×8 k-mesh): 11 s each on one H100 GPU.", "Together these used 2.0 vCPU-hours and 21 s of an H100."]}}